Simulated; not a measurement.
{"formula": "C10H8CdN2O2S2", "space_group": "P2_1/c", "property": "spin–orbit splittings at the band edges", "method": {"name": "r²SCAN with spin–orbit coupling", "program": "dft", "known_error": "In our tests on 11 semiconductors with no atom heavier than tellurium, r²SCAN's split-off energies were typically 5% under the measured ones (in Carrier and Wei, arXiv:cond-mat/0403409), while its gaps are usually too narrow, and its spin splittings have had only one test against measurement (Sakano et al., arXiv:1205.3005)."}, "notes": ["The bands, and so the gap, were made self-consistent with spin–orbit coupling, with no atom moved.", "The crystal has an inversion, which with time reversal keeps every level twofold, so no band's spins are split.", "The remaining notes are on the crystal's structure and ground state.", "The gap in r²SCAN+rVV10 is typically 20 to 30% too narrow, by our tests."], "values": {"r²SCAN_gap_without_the_coupling_eV": 2.81, "r²SCAN_gap_with_the_coupling_eV": 2.81, "valence_top_at": "Γ", "conduction_bottom_at": "Γ", "valence_spin_splitting_meV": 0, "valence_spin_splitting_coefficient_α_eV_Å": 0, "conduction_spin_splitting_meV": 0, "conduction_spin_splitting_coefficient_α_eV_Å": 0}, "structure": {"cell": {"a": 9.93, "b": 3.749, "c": 14.427, "beta": 101.24}, "sites": [["N", "4e", 0.1539, 0.0127, 0.3728], ["H", "4e", 0.0662, 0.7445, 0.7493], ["H", "4e", 0.2855, 0.6868, 0.1938], ["H", "4e", 0.4828, 0.2417, 0.4452], ["H", "4e", 0.5023, 0.5718, 0.799], ["Cd", "2a", 0, 0, 0], ["C", "4e", 0.162, 0.6441, 0.7893], ["C", "4e", 0.2669, 0.1571, 0.4312], ["C", "4e", 0.2846, 0.6779, 0.7601], ["C", "4e", 0.3926, 0.1265, 0.401], ["C", "4e", 0.4027, 0.543, 0.818], ["O", "4e", 0.0311, 0.0156, 0.3972], ["S", "4e", 0.2541, 0.1461, 0.0363]], "relaxed_in": "r²SCAN+rVV10", "starting_structure": "a measured one from the Crystallography Open Database"}, "ground_state": {"method": "r²SCAN+rVV10", "program": "dft", "energy_above_hull_meV_per_atom": 351, "magnetic_order": "none"}, "notes_on_the_results": {"notes": ["Without the coupling, neither edge is a threefold level that lies clear of the other bands, so no split-off energy is given."]}, "run_times": {"this_property": ["r²SCAN single point (50 atoms, 18 k-points): 21 s on 4 vCPUs (AMD EPYC).", "r²SCAN single point (50 atoms, 72 k-points): 14 s on 16 vCPUs (AMD EPYC).", "r²SCAN single point with band energies, 2 runs (50 atoms, 18 k-points): 11 s (bands at 10 k-points) and 24 s (bands at 68 k-points) on 16 vCPUs (AMD EPYC).", "r²SCAN+SOC single point with band energies (50 atoms, 18 k-points, with a search for the band edges over many further k-points): 25 s on 16 vCPUs (AMD EPYC).", "Together these used 21 vCPU-minutes."]}}